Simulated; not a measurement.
{"formula": "Cs2Ce2CdS6", "space_group": "C2/m", "property": "Bader charges", "method": {"name": "r²SCAN+rVV10, with Bader's analysis of the density", "program": "our DFT code", "known_error": "In our tests on over 100 crystals, our DFT code's and VASP's mean charges of an element differed by 0.01 e in the median, and by about 0.3 e at most, in perchlorates, where our DFT code's match a calculation with all the electrons."}, "notes": ["A Bader charge is not an oxidation state: in a salt it's usually smaller, and in an alloy it also counts how the atoms share the space.", "Our own script averages the atoms' charges, and gives any maximum of the density on a bond between two like atoms of a non-metal or metalloid to those atoms.", "The remaining notes are on the crystal's structure and ground state.", "r²SCAN leaves the 4f electron of trivalent Ce at the Fermi level, which can make an insulator a metal. A partly filled 4f shell has several states in r²SCAN, and a calculation can end in one that is up to 0.1 eV per atom above the lowest.", "The gap in r²SCAN+rVV10 is typically 20 to 30% too narrow, by our tests."], "caution": "The crystal's structure or ground state is in some doubt; see the notes after the results.", "structure": {"cell": {"a": 6.942, "b": 12.097, "c": 8.468, "beta": 105.16}, "sites": [["Cs", "4g", 0, 0.1621, 0], ["Ce", "4h", 0, 0.3339, 0.5], ["Cd", "2c", 0, 0, 0.5], ["S", "4i", 0.2774, 0, 0.3219], ["S", "8j", 0.2279, 0.1713, 0.6805]], "relaxed_in": "r²SCAN+rVV10", "starting_structure": "a calculated one from the Alexandria database"}, "values": {"mean_charges_e": {"Cs": 0.82, "Ce": 1.98, "Cd": 1.02, "S": -1.1}, "mean_basin_volumes_Å3": {"Cs": 37.4, "Ce": 18.4, "Cd": 17.8, "S": 32.6}}, "ground_state": {"method": "r²SCAN+rVV10", "program": "our DFT code", "energy_above_hull_meV_per_atom": 60, "magnetic_order": "none"}, "notes_on_the_results": {"notes": ["The basins leave out 5% of the cell, where the density is under 0.001 electrons per bohr³.", "The remaining notes are on the crystal's structure and ground state.", "Its Ce comes out tetravalent, with no moment, which is doubtful in a compound without N, O, F or Cl: in our tests Ce was trivalent in all 30 such compounds that had a gap and a measured structure, though most of their formulas ask for that. So the real crystal, if it exists, may have moments on Ce, and then a narrower gap or none, whatever the method's usual error."]}, "run_times": {"this_property": ["Our DFT code, r²SCAN+rVV10 single point with Bader charges (11 atoms, 108 k-points): 35 s on 16 vCPUs (Intel Xeon)."]}}